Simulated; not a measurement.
{"formula": "CaTi(PO4)2", "space_group": "P-3m1", "property": "spin–orbit splittings at the band edges", "method": {"name": "r²SCAN with spin–orbit coupling", "program": "dft", "known_error": "In our tests on 11 semiconductors with no atom heavier than tellurium, r²SCAN's split-off energies were typically 5% under the measured ones (in Carrier and Wei, arXiv:cond-mat/0403409), while its gaps are usually too narrow, and its spin splittings have had only one test against measurement (Sakano et al., arXiv:1205.3005)."}, "notes": ["The bands, and so the gap, were made self-consistent with spin–orbit coupling, with no atom moved.", "The crystal has an inversion, which with time reversal keeps every level twofold, so no band's spins are split.", "The remaining notes are on the crystal's structure and ground state.", "The gap in r²SCAN is typically 20 to 30% too narrow, by our tests."], "caution": "The crystal's structure or ground state is in some doubt; see the notes after the results.", "values": {"r²SCAN_gap_without_the_coupling_eV": 2.55, "r²SCAN_gap_with_the_coupling_eV": 2.55, "valence_top_at": "K", "conduction_bottom_at": "Γ", "valence_spin_splitting_meV": 0, "valence_spin_splitting_coefficient_α_eV_Å": 0, "conduction_spin_splitting_meV": 0, "conduction_spin_splitting_coefficient_α_eV_Å": 0}, "structure": {"cell": {"a": 5.109, "c": 6.492}, "sites": [["Ca", "1a", 0, 0, 0], ["Ti", "1b", 0, 0, 0.5], ["P", "2d", "1/3", "2/3", 0.2302], ["O", "2d", "1/3", "2/3", -0.0004], ["O", "6i", 0.1701, 0.8299, 0.3147]], "relaxed_in": "r²SCAN", "starting_structure": "a calculated one from the Alexandria database"}, "ground_state": {"method": "r²SCAN", "program": "dft", "energy_above_hull_meV_per_atom": 54, "magnetic_order": "none"}, "notes_on_the_results": {"notes": ["Without the coupling, neither edge is a threefold level that lies clear of the other bands, so no split-off energy is given.", "The remaining notes are on the crystal's structure and ground state.", "Another structure of this formula, one built by analogy with a form of CaGeP₂O₈, in space group C2/c, lies 49 meV per atom below the crystal."]}, "run_times": {"this_property": ["r²SCAN+SOC single point with band energies (12 atoms, 100 k-points, with a search for the band edges over many further k-points): 8 s on 16 vCPUs (Intel Xeon)."]}}